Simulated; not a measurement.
{"formula": "Sr4Bi2O", "space_group": "I4/mmm", "property": "large polarons", "method": {"name": "r²SCAN+rVV10, by Fröhlich's model and Feynman's solution of it, from the band masses, the Born charges and the vibrations at Γ, with the response to a field in r²SCAN", "program": "dft", "known_error": "In our tests on six simple semiconductors and halides, the electrons' coupling lay within 20% of the value that follows from measurements in five (listed by Devreese, arXiv:cond-mat/0004497) and was half of it in CuCl (whose measured phonon we took from memory), and holes, edges of d or f bands and compounds of Pb, Bi or Po weren't tested."}, "notes": ["The values leave out spin–orbit coupling.", "The remaining notes are on the crystal's structure and ground state.", "Without spin–orbit coupling, the gap in r²SCAN+rVV10 of a compound of Pb, Bi or Po can be far wider than the real one, as it is in PbTe and Bi₂Te₃.", "With spin–orbit coupling a gap in r²SCAN+rVV10 is usually too narrow, so it needn't be nearer the real one than the gap without."], "caution": "Some of these results are doubtful; see the notes after them.", "values": {"electron_frohlich_coupling": null, "electron_polaron_binding_meV": null, "electron_polaron_mass_m_e": null, "hole_frohlich_coupling": null, "hole_polaron_binding_meV": null, "hole_polaron_mass_m_e": null, "mean_longitudinal_polar_phonon_meV": null}, "structure": {"cell": {"a": 5, "c": 17.447}, "sites": [["Sr", "4c", 0, 0.5, 0], ["Sr", "4e", 0, 0, 0.1669], ["Bi", "4e", 0, 0, 0.361], ["O", "2a", 0, 0, 0]], "relaxed_in": "r²SCAN+rVV10", "starting_structure": "a calculated one from the Open Quantum Materials Database"}, "ground_state": {"method": "r²SCAN+rVV10", "program": "dft", "energy_above_hull_meV_per_atom": 0, "magnetic_order": "none"}, "notes_on_the_results": {"notes": ["A vibration at Γ is imaginary, at 34i cm⁻¹, so the crystal would distort. That vibration's kinetic energy is 56% Sr and 42% O. The model can't be solved with that vibration. ε∞, which doesn't depend on the vibrations, is 8.10."]}, "run_times": {"this_property": ["r²SCAN+rVV10 finite-difference Γ-point phonons with their ground state, 2 runs (7 atoms): 1.7 min (100 k-points) and 4.5 min (392 k-points) on 16 vCPUs.", "r²SCAN DFPT permittivity and Born charges with their ground state (7 atoms, 100 k-points, 240-point k-mesh for the field's response in a reduced basis): 64 s on 16 vCPUs (AMD EPYC).", "r²SCAN+rVV10 single point with band energies, 2 runs (7 atoms, 75 k-points, bands at 49 k-points): 14 to 33 s each on 4 vCPUs (Intel Xeon).", "Together these used 2.0 vCPU-hours."]}}